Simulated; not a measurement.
{"property": "adsorption energy", "adsorbate": "HBr", "adsorbate_name": "hydrogen bromide", "adsorbate_formula": "HBr", "surface": "W(110), with half a layer of O in threefold hollows (2×1)", "series": ["Adsorption of the hydrides of Ge, As, Se and Br on W(110), with half a layer of O in threefold hollows (2×1), changing the element", "Adsorption of the hydrogen halides on W(110), with half a layer of O in threefold hollows (2×1), changing the halogen", "Adsorption of HBr on metals with adsorbed O, changing the metal, with its usual cover of O"], "definition": "The energy of the slab with one adsorbate, less those of the relaxed clean slab and the free adsorbate, so that a negative one means binding. It has no zero-point, thermal or spin–orbit term.", "method": "Plane-wave PAW DFT, with a dipole correction and Gaussian smearing of 0.2 eV, extrapolated to none. r²SCAN+rVV10 relaxed the slabs at a cutoff of 570 eV with a Γ-centred 3×3 mesh. rev-vdW-DF2, vdW-DF2 and RPBE each relaxed the lowest structure and its references again, with no search of its own (so a looser form may be lower in it) and with the slab scaled to its own lattice, at 510 eV (570 for vdW-DF2). The free adsorbate is in a box, at Γ with 0.01 eV of smearing. The DFT code's cutoffs are the middle of a smooth edge, and its single points have its search for lower electronic states. The slab's runs have no spin.", "slab": "The slab was cut from the bulk crystal, with 4 atomic layers. The lowest 2 are held at the bulk's places. Its cell has 64 W and 8 O, and one adsorbate on one side, which is 0.88 per nm².", "search": "The learned potential PET-MAD with D3 and another learned potential proposed poses from 208 starts and 24 further moves. DFT took a few steps in 11 trials, and went on to relax 5. The search was for the whole molecule, and didn't look for its reactions, whose products may lie much lower. Starts were put in contact, so a barrier may lie between the gas and a structure here.", "known_errors": "This sort of face wasn't checked against measurements. On others r²SCAN+rVV10 mostly bound small adsorbates too strongly, with mean errors of 23% for atoms, radicals and CO on bare metals, 31% for other molecules there and 41% on bare conducting compounds. Against the RPA on its own structures, on Cu, Ru, Mo and TiN, r²SCAN+rVV10 bound molecules more strongly by 0.42 eV on average (44%, in 38 cases), and atoms and radicals by 0.45 eV (12%, in 17). rev-vdW-DF2 did so by 21% and 13%. In 70 random cases, two searches that were at least as thorough as this one differed by over 0.05 eV in five (by up to 1.2 eV, or about 50%), and in a sixth only one of them found a minimum with the molecule whole. So a lower structure is missed in a few per cent or more. In 25 cases, 1.3 to 2 times the area moved the energy by 0.02 eV on average (1%), and 0.19 at most. On ten metallic faces two more held layers moved CO's and O's energies by 0.06 eV on average (2%), and by 0.13 at most.", "adsorption_energy_eV": {"r²SCAN+rVV10": -0.39, "rev-vdW-DF2": -0.33, "vdW-DF2": -0.27, "RPBE": -0.05}, "agreement": "The 4 functionals agree on the sign. They span 0.34 eV, or 87% of r²SCAN+rVV10's value.", "lower_product_from_another_start": {"about": "So in r²SCAN+rVV10 the whole adsorbate is at best metastable. The barrier to this wasn't calculated and may be high, and other products may lie lower.", "binding": "It is split into Br (bonded to the surface's W) and H (bonded to the surface's W). Within the adsorbate 1 Br–H bond opened.", "energy_from_the_same_zero_eV": {"r²SCAN+rVV10": -2.36, "rev-vdW-DF2": -2.09, "vdW-DF2": -1.52, "RPBE": -1.45}}, "in_r²SCAN+rVV10": {"geometry": {"about": "A bond here is a distance within 0.4 Å of the sum of two covalent radii, or 0.3 Å with H.", "binding": "Its Br is bonded to 1 W of the surface. It donates 1 hydrogen bond.", "bonds_to_the_surface": {"adsorbate Br to surface W (which had 1 O among its neighbours)": {"ang": [3.17], "bond_index_ICOBI": [0.12]}}, "hydrogen_bonds_ang": [{"adsorbate Br–H···O": 2.19}], "height_of_its_lowest_Br_over_the_outermost_O_ang": 1.92, "its_most_changed_bonds_free_and_adsorbed_ang": {"Br–H": [[1.418, 1.434]]}, "largest_move_in_the_slab_but_for_H_ang": {"O": 0.05}, "shortest_distance_to_its_periodic_images_ang": 9.77}, "parts_of_the_energy_eV": {"straining_the_slab": 0.04, "straining_the_adsorbate": 0.0, "joining_the_two_in_those_shapes": -0.43}, "rVV10's_term_within_the_whole_eV": -0.21, "bader_charges_e": {"net_on_the_adsorbate's_atoms": 0.06, "at_its_closest_bonds_before_and_after": {"adsorbate Br": [-0.13, -0.14], "surface W (which had 1 O among its neighbours)": [0.38, 0.43]}}, "dipole_of_the_free_adsorbate_debye": 0.83, "work_function_clean_and_covered_eV": [5.13, 4.81], "d_band_centre_of_the_clean_site_from_the_fermi_level_eV": {"W": -0.18}, "vibrations": {"about": "Harmonic and unscaled. The slab is fixed but for atoms bonded to the adsorbate (unless 6.5 or more times as heavy as their partner), so some modes are partly the slab's. The zero-point change is with all of it fixed. The adsorbed list has only modes with over 12% of their kinetic energy on the adsorbate. Modes against the surface are rough, and those under 100 cm⁻¹ aren't listed.", "free_per_cm": [2640], "adsorbed_per_cm": [2469, 404, 295], "change_of_zero_point_energy_on_adsorption_eV": 0.04}, "other_relaxed_structures": [{"binding": "Its Br is near enough to the surface's W for a long or partial bond. It donates 1 hydrogen bond.", "closest_bonds": ["adsorbate Br to surface W (which had 1 O among its neighbours), 3.32 Å"], "energy_from_the_same_zero_eV": -0.38}], "structure": {"about": "In Å, from the slab's nearest atom, with z along the outward normal.", "cell_ang": [[10.951, 0.0, 0.0], [-3.65, 10.325, 0.0], [0.0, 0.0, 25.0]], "adsorbate": ["Br 2.34 1.48 1.91", "H 1.12 0.74 1.72"], "nearest_atoms_of_the_slab": ["O 0.00 0.00 0.00", "W 0.47 1.65 -1.18", "O 4.59 2.61 -0.01", "W 3.10 1.74 -1.17", "O -0.92 2.58 -0.02", "W 1.40 -0.93 -1.17", "O 0.90 -2.58 -0.02", "O 5.45 0.00 -0.02", "W -1.46 -0.82 -1.21", "W 4.02 -0.83 -1.21"]}}, "as_the_other_functionals_relaxed_it": {"rev-vdW-DF2": {"lattice_longer_by_percent": 0.3, "bond_from_its_Br_to_W_ang": 3.2}, "vdW-DF2": {"lattice_longer_by_percent": 2.7, "binding": "No atom of it is within bonding distance of the surface, and it has no ordinary hydrogen bond.", "distance_from_its_Br_to_W_ang": 3.89}, "RPBE": {"lattice_longer_by_percent": 1.1, "binding": "No atom of it is within bonding distance of the surface, and it has no ordinary hydrogen bond.", "distance_from_its_H_to_O_ang": 2.42}}, "orbital_levels_from_the_vacuum_eV": {"about": "An empty level within 1.2 eV of the vacuum is left out.", "r²SCAN+rVV10": {"free_adsorbate": {"highest_filled": -7.74}}}, "runs_below": "They are those on the slab with its adsorbate, and any that ran out of memory. The references' had like inputs, and are left out with their warnings. The first steps were stopped after six on purpose, which the DFT code can call a failure.", "run_times": ["relaxations with a learned potential, and not DFT (74 atoms): 14 s on one shared H100.", "search for poses with the learned potential PET-MAD-S 1.6.0 and D3 (74 atoms): 310 s on 16 vCPUs (Intel Xeon).", "r²SCAN+rVV10 first steps from several poses in the DFT code, 4 runs (74 atoms): 305 to 1,424 s each on 8 vCPUs (AMD EPYC).", "r²SCAN+rVV10 relaxation, 4 runs (74 atoms): 182 to 847 s each on 8 vCPUs (AMD EPYC, Intel Xeon).", "r²SCAN+rVV10 forces at displaced structures, for vibrations, in the DFT code (74 atoms): 1,532 s on 8 vCPUs (AMD EPYC).", "run in the DFT code that needed more memory, 2 runs: 485 s each on 8 vCPUs (AMD EPYC).", "r²SCAN+rVV10 single point (74 atoms): 284 s on 16 vCPUs (AMD EPYC).", "r²SCAN+rVV10 single point, 2 runs (74 atoms): 366 to 613 s each on 8 vCPUs (AMD EPYC).", "rev-vdW-DF2 relaxation, 2 runs (74 atoms): 179 to 377 s each on 8 vCPUs (Intel Xeon).", "rev-vdW-DF2 single point, 2 runs (74 atoms): 84 to 223 s each on 8 vCPUs (AMD EPYC, Intel Xeon).", "vdW-DF2 relaxation, 2 runs (74 atoms): 537 to 699 s each on 8 vCPUs (AMD EPYC, Intel Xeon).", "vdW-DF2 single point, 2 runs (74 atoms): 245 to 257 s each on 8 vCPUs (Intel Xeon).", "RPBE relaxation, 2 runs (74 atoms): 373 to 800 s each on 8 vCPUs (AMD EPYC, Intel Xeon).", "RPBE single point, 2 runs (74 atoms): 99 to 207 s each on 8 vCPUs (Intel Xeon)."]}